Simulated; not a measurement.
{"series": "CCHC* → CCC* + H*, on the clean faces of conductors", "what_changes": "the face", "about": "These values are gathered from the members' own records, and the series may have further members that aren't given here. A pair of members is compared in the methods that have both. The methods disagree on it if two put it in opposite orders, each by more than any stated margin, and it's otherwise too close to tell if one is within that margin. Signs are counted likewise. A percentage is null where the mean size is within the margin. Agreement between methods doesn't show that they're right.", "quantities": [{"quantity": "the reaction's energy, in eV", "methods_and_checks": ["Plane-wave PAW DFT. rev-vdW-DF2 made the structures and vibrations, from starts that learned potentials proposed, and r²SCAN+rVV10, optB88-vdW and RPBE are single points on those structures. optB88-vdW is close kin to rev-vdW-DF2, so their agreement shows little, and RPBE has no dispersion, so it binds large fragments too weakly. A star marks what is adsorbed. Each fragment is alone in its cell on a clean face, where a film that grows is crowded and rough. Energies are electronic, with no zero-point energy unless they say so. Against 9 binding energies of H, O and small molecules on Ru, Rh and Ir, derived from measurements, the mean absolute error was 0.33 eV (29% of the mean size) in rev-vdW-DF2, 0.49 (43%) in r²SCAN+rVV10, 0.33 (29%) in optB88-vdW and 0.29 (25%) in RPBE. In rev-vdW-DF2, all of them were too strong. RPBE's error is mostly that of NH₃ and two alkanes, which it binds too weakly or not at all. In rev-vdW-DF2, 7 differences between them of over 0.2 eV (0.61 on average) were 25% off, and 100% had the right sign. So rev-vdW-DF2 missed our pass mark (0.2 eV and 25%, with differences under 50% off and 85% right in sign). Trends between faces are barely tested. No measured case had a halogen, a precursor or a large ligand, or was on Mo or a compound."], "members": [{"member": "Al₃Ta(110)", "rev-vdW-DF2": 0.07, "r²SCAN+rVV10": -0.03, "optB88-vdW": 0.04, "RPBE": 0.11}, {"member": "Al₃Ti(110)", "rev-vdW-DF2": -0.05, "r²SCAN+rVV10": -0.15, "optB88-vdW": -0.06, "RPBE": 0.0}, {"member": "TiSi(210)", "rev-vdW-DF2": 0.56, "r²SCAN+rVV10": 0.58, "optB88-vdW": 0.53, "RPBE": 0.65}], "agreement": {"margin": 0.05, "all methods but RPBE": {"on_each_member's_sign": {"agree": 1, "disagree": 0, "too_close_to_tell": 2}, "on_each_pair's_order": {"agree": 3, "disagree": 0}}, "all methods": {"on_each_member's_sign": {"agree": 1, "disagree": 0, "too_close_to_tell": 2}, "on_each_pair's_order": {"agree": 3, "disagree": 0}}, "r²SCAN+rVV10 against rev-vdW-DF2": {"on_each_member's_sign": {"agree": 1, "disagree": 0, "too_close_to_tell": 2}, "on_each_pair's_order": {"agree": 3, "disagree": 0}, "mean_difference": -0.06, "mean_absolute_difference_as_percent_of_the_mean_size": 32.4, "mean_absolute_difference_in_changes_between_members_as_percent_of_their_mean_size": 19.7}, "optB88-vdW against rev-vdW-DF2": {"on_each_member's_sign": {"agree": 1, "disagree": 0, "too_close_to_tell": 2}, "on_each_pair's_order": {"agree": 3, "disagree": 0}, "mean_difference": -0.0233, "mean_absolute_difference_as_percent_of_the_mean_size": 10.3, "mean_absolute_difference_in_changes_between_members_as_percent_of_their_mean_size": 3.3}, "RPBE against rev-vdW-DF2": {"on_each_member's_sign": {"agree": 2, "disagree": 0, "too_close_to_tell": 1}, "on_each_pair's_order": {"agree": 3, "disagree": 0}, "mean_difference": 0.06, "mean_absolute_difference_as_percent_of_the_mean_size": 26.5, "mean_absolute_difference_in_changes_between_members_as_percent_of_their_mean_size": 8.2}}}, {"quantity": "the barrier, as the rise from the reactants to the highest of them, the top and the products, in eV", "methods_and_checks": ["Plane-wave PAW DFT. rev-vdW-DF2 made the structures and vibrations, from starts that learned potentials proposed, and r²SCAN+rVV10, optB88-vdW and RPBE are single points on those structures. optB88-vdW is close kin to rev-vdW-DF2, so their agreement shows little, and RPBE has no dispersion, so it binds large fragments too weakly. A star marks what is adsorbed. Each fragment is alone in its cell on a clean face, where a film that grows is crowded and rough. Energies are electronic, with no zero-point energy unless they say so. Against 15 barriers of small molecules on Ru, Rh, Ir and NiAl, derived from measurements (three are those of functionals that match molecular beams, one of them RPBE), the mean absolute error was 0.41 eV (46% of the mean size) in rev-vdW-DF2, 0.50 (55%) in r²SCAN+rVV10, 0.35 (39%) in optB88-vdW and 0.16 (18%) in RPBE. On average rev-vdW-DF2 put the 7 from the gas 0.56 eV (77%) too low, the 5 splittings on the surface 0.29 eV (31%) too low and the 3 recombinations 0.28 eV (22%) too high. In rev-vdW-DF2, 29 differences between them of over 0.2 eV (0.87 on average) were 58% off, and 86% had the right sign. So rev-vdW-DF2 missed our pass mark (0.2 eV and 25%, with differences under 50% off and 85% right in sign). RPBE met it. Trends between faces are barely tested. No measured case had a halogen, a precursor or a large ligand, or was on Mo or a silicide."], "members": [{"member": "Al₃Ta(110)", "rev-vdW-DF2": 1.34, "r²SCAN+rVV10": 1.38, "optB88-vdW": 1.36, "RPBE": 1.47}, {"member": "Al₃Ti(110)", "rev-vdW-DF2": 1.43, "r²SCAN+rVV10": 1.52, "optB88-vdW": 1.46, "RPBE": 1.5}, {"member": "TiSi(210)", "rev-vdW-DF2": 1.59, "r²SCAN+rVV10": 1.68, "optB88-vdW": 1.61, "RPBE": 1.66}], "agreement": {"margin": 0.05, "all methods but RPBE": {"on_each_member's_sign": {"agree": 3, "disagree": 0}, "on_each_pair's_order": {"agree": 3, "disagree": 0}}, "all methods": {"on_each_member's_sign": {"agree": 3, "disagree": 0}, "on_each_pair's_order": {"agree": 2, "disagree": 0, "too_close_to_tell": 1}}, "r²SCAN+rVV10 against rev-vdW-DF2": {"on_each_member's_sign": {"agree": 3, "disagree": 0}, "on_each_pair's_order": {"agree": 3, "disagree": 0}, "mean_difference": 0.0733, "mean_absolute_difference_as_percent_of_the_mean_size": 5.0, "mean_absolute_difference_in_changes_between_members_as_percent_of_their_mean_size": 20.0}, "optB88-vdW against rev-vdW-DF2": {"on_each_member's_sign": {"agree": 3, "disagree": 0}, "on_each_pair's_order": {"agree": 3, "disagree": 0}, "mean_difference": 0.0233, "mean_absolute_difference_as_percent_of_the_mean_size": 1.6, "mean_absolute_difference_in_changes_between_members_as_percent_of_their_mean_size": 4.0}, "RPBE against rev-vdW-DF2": {"on_each_member's_sign": {"agree": 3, "disagree": 0}, "on_each_pair's_order": {"agree": 2, "disagree": 0, "too_close_to_tell": 1}, "mean_difference": 0.09, "mean_absolute_difference_as_percent_of_the_mean_size": 6.2, "mean_absolute_difference_in_changes_between_members_as_percent_of_their_mean_size": 24.0}}}]}